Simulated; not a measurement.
{"formula": "Y2Pd3PtIn2", "space_group": "P3m1", "property": "plasma frequency and Fermi velocity", "method": {"name": "r²SCAN", "program": "The DFT code and BoltzTraP2 26.3.1", "known_error": "In our tests on 28 metals, its plasma frequencies missed the measured ones by 13% in the median and were mostly too high, most of all in the magnets Fe and FeSn, at 1.7 and 2.6 times the measured."}, "notes": ["BoltzTraP2 interpolated the bands from 429 irreducible k-points. The sums over the Fermi surface are at 300 K, without spin–orbit coupling. The plasma frequency is Drude's, unscreened. All electrons are taken to have one mean free path λ, which isn't calculated. Correlations that make electrons heavier are left out."], "structure": {"cell": {"a": 4.568, "c": 8.943}, "sites": [["Y", "1a", 0, 0, 0], ["Y", "1b", "1/3", "2/3", 0.4939], ["Pd", "1a", 0, 0, 0.3358], ["Pd", "1a", 0, 0, 0.6612], ["Pd", "1b", "1/3", "2/3", 0.8297], ["Pt", "1b", "1/3", "2/3", 0.1578], ["In", "1c", "2/3", "1/3", 0.2447], ["In", "1c", "2/3", "1/3", 0.7445]], "relaxed_in": "r²SCAN", "starting_structure": "a calculated one from the Open Quantum Materials Database"}, "values": {"plasma_frequency_eV": 4.87, "rms_fermi_velocity_1e5_m_per_s": 5.67, "resistivity_times_mean_free_path_1e-16_ohm_m2": 12.7, "lowest_plasma_frequency_eV": 3.69, "highest_plasma_frequency_eV": 5.36, "resistivity_times_mean_free_path_along_best_axis_1e-16_ohm_m2": 10.6, "resistivity_times_mean_free_path_along_worst_axis_1e-16_ohm_m2": 21.0}, "ground_state": {"method": "r²SCAN", "program": "dft", "energy_above_hull_meV_per_atom": 4, "magnetic_order": "none"}, "notes_on_the_results": {"notes": ["The plasma frequency is 5.36 eV in the ab plane and 3.69 along c, with a root mean square of 4.87. On their own k-mesh, these sums have 0.57 states per eV and atom at the Fermi level.", "The resistivity times λ is 10.6 × 10⁻¹⁶ Ω m² in the ab plane and 21.0 along c, with a harmonic mean of 12.7."]}, "run_times": {"this_property": ["r²SCAN single point with band energies (8 atoms, 375 k-points, bands at 69 k-points): 26 s on 4 vCPUs (AMD EPYC).", "r²SCAN single point with band energies, 4 runs (8 atoms, 375 k-points): from 13 s (bands at 192 k-points) to 25 s (bands at 320 k-points) on 16 vCPUs (AMD EPYC), summing to 77 s.", "BoltzTraP2, band interpolation and Boltzmann transport, 3 runs (8 atoms, 5 bands): from 6 s (69 irreducible k-points) to 8 s (429 irreducible k-points) on 4 vCPUs (AMD EPYC), summing to 22 s.", "Together these used 24 vCPU-minutes."]}}